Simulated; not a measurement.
{"formula": "C15H10MnO7", "space_group": "C2/c", "property": "altermagnetism and spin splitting", "method": {"name": "r²SCAN+rVV10", "program": "dft", "known_error": "Its classing of a given order agreed with a second analysis for all 137 antiferromagnets in our tests, and r²SCAN overstated the largest splitting by 40% in the one metal that we set against photoemission (Yang et al., arXiv:2405.12575)."}, "notes": ["These values belong to the calculated collinear order, which may well not be the real one, and another order would have others.", "In the calculated order, spins are opposed in all of the Mn–Mn pairs at 4.93 Å and in none at 6.72 Å. The real crystal's pattern can be another.", "The remaining notes are on the crystal's structure and ground state.", "Without a U, the gap in r²SCAN+rVV10 of a compound with moments on an open d shell can be several times too narrow.", "r²SCAN+rVV10 can choose the wrong magnetic order, or give one to a crystal that really has none."], "caution": "Some of these results are doubtful; see the notes after them.", "values": {"is_altermagnet": true, "largest_spin_moment_within_a_sphere_μB": 4.19, "wave_type": "d", "mean_splitting_in_the_top_1_eV_of_filled_states_eV": 0.01, "mean_splitting_in_the_bottom_1_eV_of_empty_states_eV": 0.011, "largest_splitting_in_those_filled_states_eV": 0.035, "is_clearly_below_other_sorts_of_order": false, "best_other_order_less_best_altermagnet_meV_per_magnetic_atom": 0.0}, "structure": {"cell": {"a": 26.829, "b": 7.208, "c": 6.717, "beta": 96.64}, "sites": [["Mn", "4c", 0.25, 0.25, 0], ["H", "8f", 0.0491, 0.0572, 0.7514], ["H", "8f", 0.1054, 0.2835, 0.2119], ["H", "8f", 0.1387, 0.1335, 0.7361], ["H", "8f", 0.2048, 0.1032, 0.5702], ["H", "8f", 0.2351, 0.0913, 0.3893], ["C", "4e", 0, 0.3453, 0.25], ["C", "8f", 0.0272, 0.345, 0.7439], ["C", "8f", 0.0436, 0.47, 0.2364], ["C", "8f", 0.0611, 0.2002, 0.7432], ["C", "8f", 0.093, 0.426, 0.2209], ["C", "8f", 0.1113, 0.2441, 0.7319], ["C", "8f", 0.1273, 0.4279, 0.7169], ["C", "8f", 0.1806, 0.4686, 0.6944], ["O", "4e", 0, 0.1766, 0.25], ["O", "8f", 0.1928, 0.3683, 0.1559], ["O", "8f", 0.2119, 0.0194, 0.4634], ["O", "8f", 0.2122, 0.3336, 0.7139]], "relaxed_in": "r²SCAN+rVV10", "starting_structure": "a measured one from the Crystallography Open Database"}, "ground_state": {"method": "r²SCAN+rVV10", "program": "dft", "energy_above_hull_meV_per_atom": 168, "magnetic_order": "antiferromagnetic"}, "notes_on_the_results": {"notes": ["It is an altermagnet, of d-wave type. No translation or inversion takes one spin's atoms to the other's, but a twofold rotation does. So the two spins' bands are split, with a sign that changes across two surfaces through Γ. Of the orders that were searched, the best that isn't an altermagnet lies within 0.5 meV per Mn of it, which is too close to rank. That compares the best order of each sort on the structure and k-points of the search's rougher runs, and so leaves out what each gains by relaxing. The two oppose about the same shares of the near pairs of spins, so a list of orders by those shares may show them as one. An order that alternates from cell to cell is no altermagnet. For each of the 5 distinct ways to double the cell, the one that is most like this order was also run, with no atom moved from this order's own relaxed structure. The lowest of those, which alternates across the (100) planes, lies within 0.5 meV per Mn of it, which is too close to rank. The energy that is given for the best other order counts the lowest of the doubled cells too.", "The splittings leave out spin–orbit coupling, and are between each band and the same band of the other spin at its k-point. A mean splitting is over a mesh of 251 k-points that is skewed to keep off the planes where symmetry allows no splitting. The largest splitting found in the top 1 eV of the filled states is 0.035 eV, between −0.26 and −0.23 eV from the valence top, at a point near k = (0.5, 0.3, −0.3). Bands are paired in order of energy, which understates a splitting where they cross. Here k is in the reciprocal axes of the conventional cell."]}, "run_times": {"this_property": ["r²SCAN+rVV10 single point with band energies (66 atoms, 75 k-points, bands at 125 k-points, spin-polarised): 1.8 min on 16 vCPUs (AMD EPYC).", "r²SCAN+rVV10 single point, 6 runs (spin-polarised): from 54 s (66 atoms, 64 k-points) to 2.5 min (132 atoms, 32 k-points) on 16 vCPUs (AMD EPYC), summing to 9.5 min.", "Together these used 3.0 vCPU-hours."]}}